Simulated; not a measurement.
{"fragment": "cyclo[C(CHCH2)CCHCHCH]", "formula": "C7H6", "face": "Ru(10-15)", "about": "Part of a network of reactions for the thermal atomic layer deposition of Ru on itself. The slab was cut from the crystal at rev-vdW-DF2's lattice (a = 2.711, c = 4.276 Å), and is 7.2 Å thick, with its lowest 50% of atoms held. It has narrow (0001) terraces, between steps of both close-packed sorts. In rev-vdW-DF2's tests of this slab with Cl, CO and an adatom, a finer k-mesh than the energies' moved an energy of adsorption by up to 0.01 eV (0.6%), a wider cell (where the site was the same) by 0.01 eV (0.6%), and more held layers by 0.13 eV (7.0%), where the percentages are of those energies' mean size.", "method": "Plane-wave PAW DFT. rev-vdW-DF2 made the structures and vibrations, from starts that learned potentials proposed, and r²SCAN+rVV10, optB88-vdW and RPBE are single points on those structures. optB88-vdW is close kin to rev-vdW-DF2, so their agreement shows little, and RPBE has no dispersion, so it binds large fragments too weakly. A star marks what is adsorbed. Each fragment is alone in its cell on a clean face, where a film that grows is crowded and rough. Energies are electronic, with no zero-point energy unless they say so. The slab is Ru80, with its lowest 40 atoms held, in a cell of 1.35 nm² by 22.5 Å, with a dipole correction. Its k-mesh is 2×2 shifted for structures and 3×3 for energies, which are extrapolated from a Gaussian smearing of 0.2 eV. Each energy had a search for lower electronic states. rev-vdW-DF2's also tested for a magnet, and the other methods have spin only where it found one. Free molecules and solids were relaxed in rev-vdW-DF2 too, in cells and meshes of their own, and each method has one cutoff for them and the slab. Atoms count as bonded within 1.22 times the sum of their covalent radii plus 0.1 Å, and hollows of different stacking aren't told apart. Wavenumbers are with the slab held still, so by the reduced mass the stretch of a bond to one of its atoms is too low, by up to about half where that atom is much the lighter.", "search": "The learned potential PET-MAD relaxed 112 starts, which were made by docking it at random sites. It then tried 96 changes to the lowest. Another learned potential relaxed 144 more starts. DFT relaxed 5 of the proposed structures.", "known_errors": ["Against 9 binding energies of H, O and small molecules on Ru, Rh and Ir, derived from measurements, the mean absolute error was 0.33 eV (29% of the mean size) in rev-vdW-DF2, 0.49 (43%) in r²SCAN+rVV10, 0.33 (29%) in optB88-vdW and 0.29 (25%) in RPBE. In rev-vdW-DF2, all of them were too strong. RPBE's error is mostly that of NH₃ and two alkanes, which it binds too weakly or not at all. In rev-vdW-DF2, 7 differences between them of over 0.2 eV (0.61 on average) were 25% off, and 100% had the right sign. So rev-vdW-DF2 missed our pass mark (0.2 eV and 25%, with differences under 50% off and 85% right in sign). Trends between faces are barely tested. No measured case had a halogen, a precursor or a large ligand, or was on Mo or a compound.", "A random 75 early fragments were searched again, about three times as hard and from another seed. In rev-vdW-DF2 that found a state over 0.1 eV lower (3% of a mean formation energy) in 6 of them, by at most 0.8 eV. The larger ones among them had had about 50 to 65 starts on PET-MAD, where later ones have 112."], "first_starts_that_became_something_else_on_PET-MAD": {"cyclo[C(CHCH2)CCHCCH]* + H*": 2}, "formation_energy_eV": {"reaction": "7 CH4(g) → cyclo[C(CHCH2)CCHCHCH]* + 11 H2(g)", "rev-vdW-DF2": 5.05, "r²SCAN+rVV10": 5.65, "optB88-vdW": 5.29, "RPBE": 7.94, "range": "2.89 eV, 48% of their mean size (0.60 eV without RPBE)", "signs": "agree"}, "in_rev-vdW-DF2": {"bonded": "C to 1 Ru (×5); C to 3 Ru; C to 2 Ru", "bonds_to_the_slab_Å": {"C1–Ru(s)": [2.17], "C4–Ru(s)": [2.21], "C6–Ru(s)": [2.34], "C7–Ru(s)": [2.02, 2.44, 2.44], "C8–Ru(s)": [2.39, 2.46], "C10–Ru(s)": [2.21], "C12–Ru(s)": [2.12]}, "own_bonds_Å": {"C1–C4": 1.44, "C4–C6": 1.47, "C6–C7": 1.47, "C7–C8": 1.47, "C8–C10": 1.46, "C6–C12": 1.47, "C10–C12": 1.47}, "bader_charge_e": -0.87, "bader_charges_e": {"C1": -0.17, "C4": -0.09, "C6": -0.1, "C7": -0.3, "C8": -0.17, "C10": -0.15, "C12": -0.15}, "work_function_eV": {"clean": 4.87, "with_it": 4.34}, "d_band_centre_of_the_bonded_atoms_when_clean_eV": -1.46, "largest_move_of_a_slab_atom_Å": 0.12, "wavenumbers_cm-1": "104 119 195 232 270 292 340 365 420 495 560 595 616 706 710 746 761 833 838 881 919 942 996 1005 1055 1081 1146 1195 1242 1272 1296 1349 1378 2892 2992 3019 3030 3045 3080", "poses_and_their_eV_above_it_on_the_structures_mesh": [["C to 1 Ru (×5); C to 3 Ru; C to 2 Ru", 0.0], ["C to 2 Ru (×3); H to 1 Ru (×2); C to 1 Ru (×3); C to 3 Ru", 0.11], ["C to 2 Ru (×2); C to 1 Ru (×4); C to 3 Ru", 0.34], ["C to 1 Ru (×5); C to 2 Ru (×2); H to 1 Ru", 0.39], ["C to 1 Ru (×4); C to 2 Ru (×2)", 0.53]], "structure_Å": "C1 0.00 0.00 1.49; H2 -0.25 -0.90 2.05; H3 -0.52 0.91 1.84; C4 1.38 0.14 1.07; H5 2.05 -0.70 1.32; C6 2.05 1.42 0.88; C7 1.36 2.64 0.45; C8 2.13 3.78 0.96; H9 1.65 4.72 1.24; C10 3.30 3.27 1.65; H11 3.79 3.80 2.47; C12 3.28 1.81 1.59; H13 3.69 1.19 2.40; Ru(s) 0.07 -0.28 -0.67; Ru(s) 2.15 1.33 -1.45; Ru(s) 1.87 4.04 -1.48; Ru(s) -0.28 2.49 -0.73; Ru(s) 4.22 4.27 -0.10; Ru(s) 4.53 1.59 -0.12"}, "run_times": ["a search for a fragment's poses with the learned potential PET-MAD (93 atoms): 734 s on 16 vCPUs (AMD EPYC).", "relaxations with a learned potential, and not DFT (93 atoms): 34 s on one shared H100.", "rev-vdW-DF2 relaxation of a slab, 6 runs (80 to 93 atoms): 45 to 347 s each on 16 vCPUs (AMD EPYC, Intel Xeon).", "rev-vdW-DF2 single point on a slab, with a search for lower electronic states, 3 runs (80 to 93 atoms): 29 to 427 s each on 16 vCPUs (AMD EPYC).", "r²SCAN+rVV10 single point on a slab, with a search for lower electronic states, 2 runs (80 to 93 atoms): 156 to 265 s each on 16 vCPUs (AMD EPYC).", "optB88-vdW single point on a slab, with a search for lower electronic states, 2 runs (80 to 93 atoms): 54 to 57 s each on 16 vCPUs (AMD EPYC).", "RPBE single point on a slab, with a search for lower electronic states, 2 runs (80 to 93 atoms): 37 to 103 s each on 16 vCPUs (AMD EPYC, Intel Xeon).", "rev-vdW-DF2 force constants of an adsorbate by finite differences in the DFT code, 3 runs (93 atoms): 694 to 2,188 s each on 16 vCPUs (AMD EPYC, Intel Xeon)."]}